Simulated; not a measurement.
{"formula": "NaTl2In3I6", "space_group": "C2/m", "property": "relaxed structure and formation energy", "method": {"name": "r²SCAN+rVV10", "program": "our DFT code"}, "notes": ["A learned potential took the relaxation's first steps, and DFT finished it. No distortion of lower symmetry was looked for, except any that an order of spins or orbitals brings, so the crystal may be unstable against one.", "The values with spin–orbit coupling rest on a further run, with no atom moved. All the others leave it out. In our tests on six compounds, our DFT code and VASP differed by 0.01 eV per atom on average in the coupling's effect on the formation energy.", "The hull is built from a list of measured and predicted phases of these elements, in the same method. Most of those were relaxed by a learned potential and then loosely by DFT, which in a few left the potential's cell as it was.", "Without spin–orbit coupling, which lowers free atoms of Tl, Pb, Bi and Po, the cohesive energy is too high.", "A label such as In1 counts that element's sites, in the structure's order.", "The formation energy is relative to bcc Na, hcp Tl, fcc In and solid I₂.", "Our list of phases has no other structure of this formula, so none was compared.", "Without spin–orbit coupling, the gap in r²SCAN+rVV10 of a halide of Tl or Pb is typically about 10% too narrow.", "With spin–orbit coupling a gap in r²SCAN+rVV10 is usually too narrow, so it needn't be nearer the real one than the gap without."], "caution": "Some of these results are doubtful; see the notes after them.", "structure": {"cell": {"a": 21.437, "b": 4.956, "c": 9.395, "beta": 113.9}, "sites": [["Na", "2a", 0, 0, 0], ["Tl", "4i", 0.3279, 0, 0.5872], ["In", "2c", 0, 0, 0.5], ["In", "4i", 0.3212, 0, 0.0707], ["I", "4i", 0.1547, 0, 0.1511], ["I", "4i", 0.1696, 0, 0.6679], ["I", "4i", 0.494, 0, 0.2312]], "relaxed_in": "r²SCAN+rVV10", "before_relaxation": {"source": "a calculated one from the Alexandria database", "space_group": "C2/m", "cell": {"a": 21.459, "b": 4.92, "c": 9.895, "beta": 103.06}, "sites": [["Na", "2a", 0, 0, 0], ["Tl", "4i", 0.3356, 0, 0.6695], ["In", "2c", 0, 0, 0.5], ["In", "4i", 0.3337, 0, 0.1632], ["I", "4i", 0.1558, 0, 0.0758], ["I", "4i", 0.1655, 0, 0.5859], ["I", "4i", 0.4966, 0, 0.2337]]}}, "values": {"formation_energy_eV_per_atom": -0.711, "energy_above_hull_meV_per_atom": 36, "cohesive_energy_eV_per_atom": 2.59, "band_gap_eV": 1.88, "gap_is_direct": false, "least_direct_gap_eV": 1.96, "density_g_per_cm3": 5.6, "volume_Å3_per_atom": 38.03, "magnetic_order": "none", "formation_energy_with_spin_orbit_eV_per_atom": -0.674, "band_gap_with_spin_orbit_eV": 1.58, "least_direct_gap_with_spin_orbit_eV": 1.72, "dimensions_of_bonding": 3, "is_polar": false, "nearest_neighbours_Å": {"Na–I": 3.03, "In–I": 3.33, "Tl–I": 3.4}, "neighbours": {"Na": "6 I (2 at 3.03 and 4 at 3.33 Å) [NaI₆ octahedron, angles 84 to 96°]", "Tl": "6 I at 3.40 to 3.76 Å [1 more I at 4.27 Å]", "In1": "6 I (2 at 3.33 and 4 at 3.50 Å) [InI₆ octahedron, angles 87 to 93°]", "In2": "7 I (5 at 3.39 to 3.44 and 2 at 3.86 to 3.94 Å) and 2 In at 3.73 Å", "I1": "1 Na at 3.03 Å, 2 Tl at 3.40 Å and 3 In (2 at 3.41 and 1 at 3.94 Å)", "I2": "4 In (1 at 3.33, 2 at 3.44 and 1 at 3.86 Å) and 3 Tl (2 at 3.46 and 1 at 3.76 Å)", "I3": "2 Na at 3.33 Å, 3 In (1 at 3.39 and 2 at 3.50 Å) and 1 Tl at 3.50 Å"}, "shortest_distances_of_other_pairs_Å": {"Tl–Tl": 3.94}, "lowest_mixture_of_other_formulas": [{"formula": "InI", "space_group": "Cmcm", "share_of_atoms": 0.5, "formation_energy_eV_per_atom": -0.522, "structure_is_from": "the Materials Project"}, {"formula": "TlI", "space_group": "Cmcm", "share_of_atoms": 0.333, "formation_energy_eV_per_atom": -0.724, "structure_is_from": "the Materials Project"}, {"formula": "NaI", "space_group": "Fm-3m", "share_of_atoms": 0.167, "formation_energy_eV_per_atom": -1.472, "structure_is_from": "the Materials Project"}], "energy_above_that_mixture_meV_per_atom": 36}, "notes_on_the_results": {"notes": ["The crystal's relaxation moved far from the starting structure.", "Through its 6 I, Na shares edges with 2 Na, 4 Tl and 6 In, and corners with 6 In. Through its 6 I, Tl shares a face with 1 In, edges with 2 Na, 4 Tl and 5 In, and corners with 8 In. Through its 6 I, In1 shares edges with 2 Na, 4 Tl and 6 In, and corners with 4 Na, 2 Tl and 2 In (In–I–In 142°). Through its 7 I, In2 shares faces with 1 Tl and 2 In, edges with 2 Na, 3 Tl and 4 In, and corners with 1 Na, 7 Tl and 1 In.", "No moments survive from a start with parallel spins.", "The band gap is indirect, from a point near k = (1, 0.23, −0.48) to a point near k = (1.14, 0, −0.16). The least direct gap lies at a point near k = (0.8, 0, 0.2). Here k is in the reciprocal axes of the conventional cell."], "on_the_method": {"known_error": "On compounds with a large volume per atom in our tests, it missed measured formation enthalpies by 0.06 eV per atom and volumes by 1.7% on average. Its competing phases and elements may have used any of our builds. Put on one zero, their energies agreed within 0.13 meV per atom in nine of ten, but about one magnetic run in fifty ended in another state."}}, "run_times": {"relaxation_and_ground_state": ["The learned potential PET-MAD, first guess at the structure, which DFT may not use (12 atoms): 9 s on 4 vCPUs (AMD EPYC).", "Our DFT code, r²SCAN+rVV10 single point, 2 runs (12 atoms): 6 s (15 k-points) and 20 s (25 k-points, spin-polarised) on 4 vCPUs.", "Our DFT code, r²SCAN+rVV10 relaxation, 3 runs (12 atoms): from 11 s (24 k-points, 6 steps) to 16 s (25 k-points, 14 steps) on 16 vCPUs, summing to 38 s.", "Our DFT code, r²SCAN+rVV10 single point with band energies, 3 runs (12 atoms, 24 k-points): from 12 s (bands at 41 k-points) to 22 s (bands at 70 k-points) on 16 vCPUs (Intel Xeon), summing to 51 s.", "Our DFT code, r²SCAN+rVV10+SOC single point with band energies, 2 runs (12 atoms, 15 k-points): 17 s (bands at 13 k-points) and 21 s (with a search for the band edges over many further k-points) on 16 vCPUs (Intel Xeon).", "Together these used 36 vCPU-minutes."]}}